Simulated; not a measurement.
{"series": "Loss of X from WX4 as a radical, in the gas", "what_changes": "the ligand X", "about": "These values are gathered from the members' own records, and the series may have further members that aren't given here. A pair of members is compared in the methods that have both. The methods disagree on it if two put it in opposite orders, each by more than any stated margin, and it's otherwise too close to tell if one is within that margin. Signs are counted likewise. A percentage is null where the mean size is within the margin. Agreement between methods doesn't show that they're right.", "quantities": [{"quantity": "the reaction's enthalpy at 298 K, in kJ/mol", "methods_and_checks": ["Single points, in Gaussian bases, on PBE0-D3(BJ) structures, with shared vibrational and spin–orbit terms. CCSD(T) is in a triple-zeta basis, with MP2's correction to quadruple zeta. A member may never have been made. The check that follows covers only the members that are marked as within it. On 30 measured transition metals' bond enthalpies (nearly all to F, Cl or methyl, and none of them to Zr or Hf), ωB97M-V is off by a mean of 18 kJ/mol (4.8%), and passes the marks that were set beforehand."], "members": [{"member": "WF4 (X = F)", "note": "It's within the check.", "ωB97M-V": 519.0, "PBE0-D3(BJ)": 491.3, "r²SCAN-D4": 524.8, "ωB97M(2)": 528.5, "CCSD(T)": 524.0}, {"member": "WCl4 (X = Cl)", "note": "It's within the check.", "ωB97M-V": 363.6, "PBE0-D3(BJ)": 368.5, "r²SCAN-D4": 385.8, "ωB97M(2)": 368.0, "CCSD(T)": 357.4}, {"member": "WBr4 (X = Br)", "note": "It's within the check.", "ωB97M-V": 295.6, "PBE0-D3(BJ)": 313.0, "r²SCAN-D4": 330.3, "ωB97M(2)": 317.2, "CCSD(T)": 307.7}], "agreement": {"margin": 4.0, "all methods": {"on_each_member's_sign": {"agree": 3, "disagree": 0}, "on_each_pair's_order": {"agree": 3, "disagree": 0}}, "PBE0-D3(BJ) against ωB97M-V": {"on_each_member's_sign": {"agree": 3, "disagree": 0}, "on_each_pair's_order": {"agree": 3, "disagree": 0}, "mean_difference": -1.8, "mean_absolute_difference_as_percent_of_the_mean_size": 4.2, "mean_absolute_difference_in_changes_between_members_as_percent_of_their_mean_size": 20.2}, "r²SCAN-D4 against ωB97M-V": {"on_each_member's_sign": {"agree": 3, "disagree": 0}, "on_each_pair's_order": {"agree": 3, "disagree": 0}, "mean_difference": 20.9, "mean_absolute_difference_as_percent_of_the_mean_size": 5.3, "mean_absolute_difference_in_changes_between_members_as_percent_of_their_mean_size": 12.9}, "ωB97M(2) against ωB97M-V": {"on_each_member's_sign": {"agree": 3, "disagree": 0}, "on_each_pair's_order": {"agree": 3, "disagree": 0}, "mean_difference": 11.8, "mean_absolute_difference_as_percent_of_the_mean_size": 3.0, "mean_absolute_difference_in_changes_between_members_as_percent_of_their_mean_size": 7.7}, "CCSD(T) against ωB97M-V": {"on_each_member's_sign": {"agree": 3, "disagree": 0}, "on_each_pair's_order": {"agree": 3, "disagree": 0}, "mean_difference": 3.63, "mean_absolute_difference_as_percent_of_the_mean_size": 2.0, "mean_absolute_difference_in_changes_between_members_as_percent_of_their_mean_size": 8.2}}}, {"quantity": "the length of the bond that breaks, in Å", "methods_and_checks": ["Relaxed in PBE0-D3(BJ), in the DFT code. On 33 measured gas-phase bond lengths, PBE0-D3(BJ) is off by a mean of 0.009 Å (0.5%), and passes the marks that were set beforehand."], "members": [{"member": "WF4 (X = F)", "PBE0-D3(BJ)": 1.821}, {"member": "WCl4 (X = Cl)", "PBE0-D3(BJ)": 2.237}, {"member": "WBr4 (X = Br)", "PBE0-D3(BJ)": 2.379}]}]}